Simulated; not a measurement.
{"formula": "Cs2AgCuF6", "space_group": "I4/mmm", "property": "magnetic ground state among collinear orders", "method": {"name": "r²SCAN", "program": "dft", "known_error": "On insulators without a U in our tests, it told rightly whether a magnet has a net moment or is an antiferromagnet in 124 of 135, missed measured ordered moments by 0.4 μB on average, and gave an order to 9 of 22 that really have none. Its competing phases and elements may have used any of our builds. Put on one zero, their energies agreed within 0.13 meV per atom in nine of ten, but about one magnetic run in fifty ended in another state."}, "notes": ["The moments are spins alone, and a site's is that within a sphere whose radius is about 0.4 of its atom's shortest bond.", "A label such as F2 counts that element's sites, in the structure's order."], "caution": "Some of these results are doubtful; see the notes after them.", "structure": {"cell": {"a": 6.174, "c": 8.561}, "sites": [["Cs", "4d", 0, 0.5, 0.25], ["Ag", "2a", 0, 0, 0], ["Cu", "2b", 0, 0, 0.5], ["F", "4e", 0, 0, 0.2718], ["F", "8h", 0.2784, 0.2784, 0]], "relaxed_in": "r²SCAN", "starting_structure": "a calculated one from the Open Quantum Materials Database"}, "values": {"magnetic_order": "antiferromagnetic", "kind_of_order_is_decided_in_this_method": true, "net_moment_μB_per_formula_unit": 0.0, "site_moments_μB": {"Ag": [0.04, -0.04], "Cu": [1.08, -1.08], "F2": [0.11, -0.11], "F1": [0.1, -0.1]}, "list_of_orders": [{"order": "the ground state's order (spins opposed in all of the Cu–Cu pairs at 6.12 Å and half at 6.14 Å)", "energy_meV_per_magnetic_atom": -39}, {"order": "spins opposed in none of the Cu–Cu pairs at 6.12 Å and all at 6.14 Å", "energy_meV_per_magnetic_atom": -33}, {"order": "parallel spins", "energy_meV_per_magnetic_atom": 0}]}, "ground_state": {"method": "r²SCAN", "program": "dft", "energy_above_hull_meV_per_atom": 0}, "notes_on_the_results": {"notes": ["By their coarse meshes of k-points, the list's energies can be several meV off.", "Spins are opposed in all of the Cu–Cu pairs at 6.11 Å and in none at 6.17 Å. The spins form alternating (001) layers, 4.3 Å apart.", "This is the lowest state found from 15 collinear starts. The list's distances and energies, per Cu, are from rougher runs with fewer k-points, on one structure close to the final one. With the two compared states relaxed and with the full k-points, this state lies 245 meV per Cu below the state that parallel spins led to. Some spins of a parallel start turned over by themselves, so there is no relaxed parallel state to compare with.", "This order ends lower than in the list, after a relaxation that strains the crystal by up to 1.0%.", "The starting and relaxed structures are both distorted forms of one more symmetric crystal, but about different axes of it. The given structure, and any values by direction, are those of one domain of that distortion. A mixture of domains, or warmth, could average the distortion out.", "Without a U, the gap in r²SCAN of a compound with moments on an open d shell can be several times too narrow."]}}